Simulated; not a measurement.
{"series": "2 La in place of 2 Hf beside it at the O vacancy of amorphous HfO₂ in a stack of amorphous HfO₂ on amorphous In₂O₃, by its depth at interface 1, amorphous In₂O₃ under amorphous HfO₂", "what_changes": "its depth, and with it the local bonds and strain, which differ from site to site", "about": "These values are gathered from the members' own records, and the series may have further members that aren't given here. A pair of members is compared in the methods that have both. The methods disagree on it if two put it in opposite orders, each by more than any stated margin, and it's otherwise too close to tell if one is within that margin. Signs are counted likewise. A percentage is null where the mean size is within the margin. Agreement between methods doesn't show that they're right.", "quantities": [{"quantity": "the energy that passivation takes up, in eV, with atoms exchanged with their elements and the Fermi level at mid-gap in amorphous In₂O₃", "methods_and_checks": ["Plane-wave PAW DFT, with waves that fade out about a cutoff of 510 eV and end at 561, the one k-point (¼, ¼, ¼) and 0.01 eV of Gaussian smearing. The meta-GGA r²SCAN and the screened hybrid HSE06 each relaxed all the atoms, at a fixed lattice. The learned potential PET-MAD proposed the forms. Each defect is in its lowest held charge, and a group such as OH is whole unless a note says otherwise. A layer's band edges are calculated apart, in the same functional on a k-mesh, and lined up by the potential at its inner atoms. They are the bulk material's, and lack a thin layer's confinement, though a monolayer's are those of the lone sheet. A crystal's have r²SCAN's shift from spin–orbit coupling, which nothing else has, and a glass's lie in the tails of its bands. Against 10 measured activation energies of H₂'s reaction with dangling bonds and of the H's loss, with zero-point terms, HSE06 was 0.35 eV off on average (16% of their size). That missed our marks, but beat predicting no change between like cases. The others' mean misses were: HISS 0.36 eV (17%), r²SCAN 0.39 eV (18%). At the Si and Ge of a channel, its barriers counted from H₂ in the gas were on average 0.33 eV too low (21%), and its energies to free an H atom 0.48 eV too high (18%). Some of the measured barriers count from H₂ dissolved in the oxide, which could move that first error by 0.1 eV (6%) either way. Those are all in Si, SiGe, SiC or SiO₂, and no other material's, passivant's or step's energy was checked. r²SCAN's anharmonic X–H stretches were on average 2.6% from 12 measured ones, some of them on free surfaces. That failed our check, as it did no better between like cases than predicting no change. Against 10 measured levels of dangling bonds at Si and SiC under SiO₂, HSE06 was 0.58 eV off on average (28% of the gap). That failed our check, as it did no better between like cases than predicting no change. On Si its +1/0 levels were on average 0.31 eV too low (28%), and its 0/−1 levels 0.13 eV too high (12%). On SiC those of a C adatom over a second-layer C, which may not be the measured centre, were 2.01 eV too high (62%). Against 46 measured levels of main-group defects in bulk crystals, placed in the middle of such stacks' channels, HSE06 gave a value for 43, and was 0.13 eV off on average (7% of the gap). That missed our marks, but beat predicting no change between like cases. Against 24 measured levels of transition metals placed likewise, HSE06 was 0.18 eV off on average (13% of the gap). That passed our check. Against 9 measured levels in insulators, which are less surely assigned, HSE06 gave a value for 7, and was 0.54 eV off on average (8% of the insulator's calculated gap), mostly too low. That missed our marks, but beat predicting no change between like cases. Against 36 measured valence offsets at insulators, HSE06 was 0.73 eV off on average (36% of their size), mostly too low. That missed our marks, but beat predicting no change between like cases. HSE06's isotropic hyperfine couplings were a median of 22% from 9 measured ones. That missed our marks, but beat predicting no change between like cases."], "members": [{"member": "at a depth of 0.0 Å (O113, which was bonded to three Hf and one In)", "note": "At mid-gap HSE06 has the charge +2 when bare, and +2 with the passivant. With the passivant: In HSE06's charge +2 and 0 every held start rebonded, so that the defect left the site at which it was made, or spread into the glass. With the passivant: In HSE06's charge +2 the stack's own anions have bonded to each other (O183–O197), which takes two holes. A level that makes such a bond may be the stack's own, and the search reaches it beside only some defects.", "HSE06": 3.62, "HISS": 3.64, "r²SCAN": 3.39}, {"member": "at a depth of 1.0 Å (O68, which was bonded to three Hf and one In)", "note": "At mid-gap HSE06 has the charge +2 when bare, and +2 with the passivant. With the passivant: In HSE06's charge +2 the stack's own anions have bonded to each other (O129–O190), which takes two holes. A level that makes such a bond may be the stack's own, and the search reaches it beside only some defects.", "r²SCAN": 5.44}, {"member": "at a depth of 2.0 Å (O224, which was bonded to three Hf and one In)", "note": "At mid-gap HSE06 has the charge +2 when bare, and 0 with the passivant. Bare: In HSE06's charge +2 the atoms that have moved or rebonded reach nearly or right across the cell, so that form may need its own periodic images. ", "HSE06": 4.77, "HISS": 4.83, "r²SCAN": 4.16}, {"member": "at a depth of 5.4 Å (O219, which was bonded to two Hf)", "note": "At mid-gap HSE06 has the charge +2 when bare, and +2 with the passivant. Bare: In HSE06's charge +2 the atoms that have moved or rebonded reach nearly or right across the cell, so that form may need its own periodic images. Bare: In r²SCAN charge +2 lies 0.83 eV lower, by its relaxation alone, once the defect has moved to a site nearby, which isn't counted here. With the passivant: In HSE06's charge +2 the stack's own anions have bonded to each other (O124–O236), which takes two holes. A level that makes such a bond may be the stack's own, and the search reaches it beside only some defects.", "r²SCAN": 1.96}]}, {"quantity": "the level +2/0 with the passivant, in eV over the valence edge of amorphous In₂O₃", "methods_and_checks": ["Plane-wave PAW DFT, with waves that fade out about a cutoff of 510 eV and end at 561, the one k-point (¼, ¼, ¼) and 0.01 eV of Gaussian smearing. The meta-GGA r²SCAN and the screened hybrid HSE06 each relaxed all the atoms, at a fixed lattice. The learned potential PET-MAD proposed the forms. Each defect is in its lowest held charge, and a group such as OH is whole unless a note says otherwise. A layer's band edges are calculated apart, in the same functional on a k-mesh, and lined up by the potential at its inner atoms. They are the bulk material's, and lack a thin layer's confinement, though a monolayer's are those of the lone sheet. A crystal's have r²SCAN's shift from spin–orbit coupling, which nothing else has, and a glass's lie in the tails of its bands. Against 10 measured activation energies of H₂'s reaction with dangling bonds and of the H's loss, with zero-point terms, HSE06 was 0.35 eV off on average (16% of their size). That missed our marks, but beat predicting no change between like cases. The others' mean misses were: HISS 0.36 eV (17%), r²SCAN 0.39 eV (18%). At the Si and Ge of a channel, its barriers counted from H₂ in the gas were on average 0.33 eV too low (21%), and its energies to free an H atom 0.48 eV too high (18%). Some of the measured barriers count from H₂ dissolved in the oxide, which could move that first error by 0.1 eV (6%) either way. Those are all in Si, SiGe, SiC or SiO₂, and no other material's, passivant's or step's energy was checked. r²SCAN's anharmonic X–H stretches were on average 2.6% from 12 measured ones, some of them on free surfaces. That failed our check, as it did no better between like cases than predicting no change. Against 10 measured levels of dangling bonds at Si and SiC under SiO₂, HSE06 was 0.58 eV off on average (28% of the gap). That failed our check, as it did no better between like cases than predicting no change. On Si its +1/0 levels were on average 0.31 eV too low (28%), and its 0/−1 levels 0.13 eV too high (12%). On SiC those of a C adatom over a second-layer C, which may not be the measured centre, were 2.01 eV too high (62%). Against 46 measured levels of main-group defects in bulk crystals, placed in the middle of such stacks' channels, HSE06 gave a value for 43, and was 0.13 eV off on average (7% of the gap). That missed our marks, but beat predicting no change between like cases. Against 24 measured levels of transition metals placed likewise, HSE06 was 0.18 eV off on average (13% of the gap). That passed our check. Against 9 measured levels in insulators, which are less surely assigned, HSE06 gave a value for 7, and was 0.54 eV off on average (8% of the insulator's calculated gap), mostly too low. That missed our marks, but beat predicting no change between like cases. Against 36 measured valence offsets at insulators, HSE06 was 0.73 eV off on average (36% of their size), mostly too low. That missed our marks, but beat predicting no change between like cases. HSE06's isotropic hyperfine couplings were a median of 22% from 9 measured ones. That missed our marks, but beat predicting no change between like cases."], "members": [{"member": "at a depth of 0.0 Å (O113, which was bonded to three Hf and one In)", "note": "With the passivant: In HSE06's charge +2 and 0 every held start rebonded, so that the defect left the site at which it was made, or spread into the glass. With the passivant: In HSE06's charge +2 the stack's own anions have bonded to each other (O183–O197), which takes two holes. A level that makes such a bond may be the stack's own, and the search reaches it beside only some defects.", "HSE06": 1.18, "HISS": 1.59, "TASK": 0.4, "r²SCAN": 0.38}, {"member": "at a depth of 1.0 Å (O68, which was bonded to three Hf and one In)", "note": "With the passivant: In HSE06's charge +2 the stack's own anions have bonded to each other (O129–O190), which takes two holes. A level that makes such a bond may be the stack's own, and the search reaches it beside only some defects.", "HSE06": 1.35, "HISS": 1.79, "TASK": 0.6, "r²SCAN": 0.55}, {"member": "at a depth of 5.4 Å (O219, which was bonded to two Hf)", "note": "Bare: In r²SCAN charge +2 lies 0.83 eV lower, by its relaxation alone, once the defect has moved to a site nearby, which isn't counted here. With the passivant: In HSE06's charge +2 the stack's own anions have bonded to each other (O124–O236), which takes two holes. A level that makes such a bond may be the stack's own, and the search reaches it beside only some defects.", "HSE06": 1.18, "HISS": 1.59, "TASK": 0.48, "r²SCAN": 0.44}], "agreement": {"margin": 0.05, "HISS against HSE06": {"on_each_member's_sign": {"agree": 3, "disagree": 0}, "on_each_pair's_order": {"agree": 2, "disagree": 0, "too_close_to_tell": 1}, "mean_difference": 0.42, "mean_absolute_difference_as_percent_of_the_mean_size": 34.0, "mean_absolute_difference_in_changes_between_members_as_percent_of_their_mean_size": 17.6}, "TASK against HSE06": {"on_each_member's_sign": {"agree": 3, "disagree": 0}, "on_each_pair's_order": {"agree": 2, "disagree": 0, "too_close_to_tell": 1}, "mean_difference": -0.743, "mean_absolute_difference_as_percent_of_the_mean_size": 60.1, "mean_absolute_difference_in_changes_between_members_as_percent_of_their_mean_size": 47.1}, "r²SCAN against HSE06": {"on_each_member's_sign": {"agree": 3, "disagree": 0}, "on_each_pair's_order": {"agree": 2, "disagree": 0, "too_close_to_tell": 1}, "mean_difference": -0.78, "mean_absolute_difference_as_percent_of_the_mean_size": 63.1, "mean_absolute_difference_in_changes_between_members_as_percent_of_their_mean_size": 35.3}}}, {"quantity": "the level +2/+1 with the passivant, in eV over the valence edge of amorphous In₂O₃", "methods_and_checks": ["Plane-wave PAW DFT, with waves that fade out about a cutoff of 510 eV and end at 561, the one k-point (¼, ¼, ¼) and 0.01 eV of Gaussian smearing. The meta-GGA r²SCAN and the screened hybrid HSE06 each relaxed all the atoms, at a fixed lattice. The learned potential PET-MAD proposed the forms. Each defect is in its lowest held charge, and a group such as OH is whole unless a note says otherwise. A layer's band edges are calculated apart, in the same functional on a k-mesh, and lined up by the potential at its inner atoms. They are the bulk material's, and lack a thin layer's confinement, though a monolayer's are those of the lone sheet. A crystal's have r²SCAN's shift from spin–orbit coupling, which nothing else has, and a glass's lie in the tails of its bands. Against 10 measured activation energies of H₂'s reaction with dangling bonds and of the H's loss, with zero-point terms, HSE06 was 0.35 eV off on average (16% of their size). That missed our marks, but beat predicting no change between like cases. The others' mean misses were: HISS 0.36 eV (17%), r²SCAN 0.39 eV (18%). At the Si and Ge of a channel, its barriers counted from H₂ in the gas were on average 0.33 eV too low (21%), and its energies to free an H atom 0.48 eV too high (18%). Some of the measured barriers count from H₂ dissolved in the oxide, which could move that first error by 0.1 eV (6%) either way. Those are all in Si, SiGe, SiC or SiO₂, and no other material's, passivant's or step's energy was checked. r²SCAN's anharmonic X–H stretches were on average 2.6% from 12 measured ones, some of them on free surfaces. That failed our check, as it did no better between like cases than predicting no change. Against 10 measured levels of dangling bonds at Si and SiC under SiO₂, HSE06 was 0.58 eV off on average (28% of the gap). That failed our check, as it did no better between like cases than predicting no change. On Si its +1/0 levels were on average 0.31 eV too low (28%), and its 0/−1 levels 0.13 eV too high (12%). On SiC those of a C adatom over a second-layer C, which may not be the measured centre, were 2.01 eV too high (62%). Against 46 measured levels of main-group defects in bulk crystals, placed in the middle of such stacks' channels, HSE06 gave a value for 43, and was 0.13 eV off on average (7% of the gap). That missed our marks, but beat predicting no change between like cases. Against 24 measured levels of transition metals placed likewise, HSE06 was 0.18 eV off on average (13% of the gap). That passed our check. Against 9 measured levels in insulators, which are less surely assigned, HSE06 gave a value for 7, and was 0.54 eV off on average (8% of the insulator's calculated gap), mostly too low. That missed our marks, but beat predicting no change between like cases. Against 36 measured valence offsets at insulators, HSE06 was 0.73 eV off on average (36% of their size), mostly too low. That missed our marks, but beat predicting no change between like cases. HSE06's isotropic hyperfine couplings were a median of 22% from 9 measured ones. That missed our marks, but beat predicting no change between like cases."], "members": [{"member": "at a depth of 1.0 Å (O68, which was bonded to three Hf and one In)", "note": "In HSE06 these two charges are never the lowest together. With the passivant: In HSE06's charge +2 the stack's own anions have bonded to each other (O129–O190), which takes two holes. A level that makes such a bond may be the stack's own, and the search reaches it beside only some defects.", "HSE06": 1.83, "HISS": 2.39, "TASK": 0.87, "r²SCAN": 0.84}, {"member": "at a depth of 5.4 Å (O219, which was bonded to two Hf)", "note": "In HSE06 these two charges are never the lowest together. Bare: In r²SCAN charge +2 lies 0.83 eV lower, by its relaxation alone, once the defect has moved to a site nearby, which isn't counted here. With the passivant: In HSE06's charge +2 the stack's own anions have bonded to each other (O124–O236), which takes two holes. A level that makes such a bond may be the stack's own, and the search reaches it beside only some defects.", "HSE06": 1.82, "HISS": 2.41, "TASK": 0.81, "r²SCAN": 0.8}], "agreement": {"margin": 0.05, "HISS against HSE06": {"on_each_member's_sign": {"agree": 2, "disagree": 0}, "on_each_pair's_order": {"agree": 0, "disagree": 0, "too_close_to_tell": 1}, "mean_difference": 0.575, "mean_absolute_difference_as_percent_of_the_mean_size": 31.5, "mean_absolute_difference_in_changes_between_members_as_percent_of_their_mean_size": null}, "TASK against HSE06": {"on_each_member's_sign": {"agree": 2, "disagree": 0}, "on_each_pair's_order": {"agree": 0, "disagree": 0, "too_close_to_tell": 1}, "mean_difference": -0.985, "mean_absolute_difference_as_percent_of_the_mean_size": 54.0, "mean_absolute_difference_in_changes_between_members_as_percent_of_their_mean_size": null}, "r²SCAN against HSE06": {"on_each_member's_sign": {"agree": 2, "disagree": 0}, "on_each_pair's_order": {"agree": 0, "disagree": 0, "too_close_to_tell": 1}, "mean_difference": -1.01, "mean_absolute_difference_as_percent_of_the_mean_size": 55.1, "mean_absolute_difference_in_changes_between_members_as_percent_of_their_mean_size": null}}}, {"quantity": "the level +1/0 with the passivant, in eV over the valence edge of amorphous In₂O₃", "methods_and_checks": ["Plane-wave PAW DFT, with waves that fade out about a cutoff of 510 eV and end at 561, the one k-point (¼, ¼, ¼) and 0.01 eV of Gaussian smearing. The meta-GGA r²SCAN and the screened hybrid HSE06 each relaxed all the atoms, at a fixed lattice. The learned potential PET-MAD proposed the forms. Each defect is in its lowest held charge, and a group such as OH is whole unless a note says otherwise. A layer's band edges are calculated apart, in the same functional on a k-mesh, and lined up by the potential at its inner atoms. They are the bulk material's, and lack a thin layer's confinement, though a monolayer's are those of the lone sheet. A crystal's have r²SCAN's shift from spin–orbit coupling, which nothing else has, and a glass's lie in the tails of its bands. Against 10 measured activation energies of H₂'s reaction with dangling bonds and of the H's loss, with zero-point terms, HSE06 was 0.35 eV off on average (16% of their size). That missed our marks, but beat predicting no change between like cases. The others' mean misses were: HISS 0.36 eV (17%), r²SCAN 0.39 eV (18%). At the Si and Ge of a channel, its barriers counted from H₂ in the gas were on average 0.33 eV too low (21%), and its energies to free an H atom 0.48 eV too high (18%). Some of the measured barriers count from H₂ dissolved in the oxide, which could move that first error by 0.1 eV (6%) either way. Those are all in Si, SiGe, SiC or SiO₂, and no other material's, passivant's or step's energy was checked. r²SCAN's anharmonic X–H stretches were on average 2.6% from 12 measured ones, some of them on free surfaces. That failed our check, as it did no better between like cases than predicting no change. Against 10 measured levels of dangling bonds at Si and SiC under SiO₂, HSE06 was 0.58 eV off on average (28% of the gap). That failed our check, as it did no better between like cases than predicting no change. On Si its +1/0 levels were on average 0.31 eV too low (28%), and its 0/−1 levels 0.13 eV too high (12%). On SiC those of a C adatom over a second-layer C, which may not be the measured centre, were 2.01 eV too high (62%). Against 46 measured levels of main-group defects in bulk crystals, placed in the middle of such stacks' channels, HSE06 gave a value for 43, and was 0.13 eV off on average (7% of the gap). That missed our marks, but beat predicting no change between like cases. Against 24 measured levels of transition metals placed likewise, HSE06 was 0.18 eV off on average (13% of the gap). That passed our check. Against 9 measured levels in insulators, which are less surely assigned, HSE06 gave a value for 7, and was 0.54 eV off on average (8% of the insulator's calculated gap), mostly too low. That missed our marks, but beat predicting no change between like cases. Against 36 measured valence offsets at insulators, HSE06 was 0.73 eV off on average (36% of their size), mostly too low. That missed our marks, but beat predicting no change between like cases. HSE06's isotropic hyperfine couplings were a median of 22% from 9 measured ones. That missed our marks, but beat predicting no change between like cases."], "members": [{"member": "at a depth of 1.0 Å (O68, which was bonded to three Hf and one In)", "note": "In HSE06 these two charges are never the lowest together. With the passivant: In HSE06's charge +2 the stack's own anions have bonded to each other (O129–O190), which takes two holes. A level that makes such a bond may be the stack's own, and the search reaches it beside only some defects.", "HSE06": 0.87, "HISS": 1.2, "TASK": 0.33, "r²SCAN": 0.26}, {"member": "at a depth of 5.4 Å (O219, which was bonded to two Hf)", "note": "In HSE06 these two charges are never the lowest together. Bare: In r²SCAN charge +2 lies 0.83 eV lower, by its relaxation alone, once the defect has moved to a site nearby, which isn't counted here. With the passivant: In HSE06's charge +2 the stack's own anions have bonded to each other (O124–O236), which takes two holes. A level that makes such a bond may be the stack's own, and the search reaches it beside only some defects.", "HSE06": 0.55, "HISS": 0.76, "TASK": 0.15, "r²SCAN": 0.07}], "agreement": {"margin": 0.05, "HISS against HSE06": {"on_each_member's_sign": {"agree": 2, "disagree": 0}, "on_each_pair's_order": {"agree": 1, "disagree": 0}, "mean_difference": 0.27, "mean_absolute_difference_as_percent_of_the_mean_size": 38.0, "mean_absolute_difference_in_changes_between_members_as_percent_of_their_mean_size": 37.5}, "TASK against HSE06": {"on_each_member's_sign": {"agree": 2, "disagree": 0}, "on_each_pair's_order": {"agree": 1, "disagree": 0}, "mean_difference": -0.47, "mean_absolute_difference_as_percent_of_the_mean_size": 66.2, "mean_absolute_difference_in_changes_between_members_as_percent_of_their_mean_size": 43.8}, "r²SCAN against HSE06": {"on_each_member's_sign": {"agree": 2, "disagree": 0}, "on_each_pair's_order": {"agree": 1, "disagree": 0}, "mean_difference": -0.545, "mean_absolute_difference_as_percent_of_the_mean_size": 76.8, "mean_absolute_difference_in_changes_between_members_as_percent_of_their_mean_size": 40.6}}}]}